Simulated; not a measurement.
{"formula": "Ta2MoZn", "space_group": "P4/mmm", "property": "orbital make-up of the electronic states", "method": {"name": "r²SCAN, with Löwdin's projections of the states", "program": "our DFT code", "known_error": "In our tests on 61 crystals, our DFT code and VASP agreed within 0.05 eV on a centre and 1 point on a share nine times in ten, but another choice of orbitals often changes a share by 10 to 60% of itself, and typically moves a centre by 0.1 eV, or by 0.3 for an early metal's d and 0.7 for a metal's p."}, "notes": ["Our DFT code projects the states on free atoms' orbitals, made orthogonal by Löwdin's method, and our own script averages over energy, so counts and shares are approximate.", "A shell's centre is the mean energy of the middle 80% of its filled states, over all its element's atoms, and its marks are the means around their 10% and 90% points. Its count includes its share of the bonds, so a formally empty shell has one too.", "In our tests against measurement (in arXiv:1505.05245 and arXiv:2007.11150), r²SCAN put the d states of Zn and Cd 1.6 to 3.2 eV too high.", "Energies are from the Fermi level, and states are counted down to −17 eV. A shell may have gaps between its marks, so its centre is a mean and needn't be a level. Weight in a distant band can pull a mark far out, and the centre too.", "Densities of states are of both spins, and are converged to about 5%, except beside narrow peaks and in dips. Those at the Fermi level are averaged over about 0.1 eV, so beside a steep edge they take in its tail.", "The rest of the states lies in shells that aren't named, such as most elements' outer s, or in no orbital, as between the atoms. Most metals' empty p shells aren't projected on, so their neighbours' counts and shares take in part of that weight.", "These states are calculated without spin–orbit coupling, which would split Ta 5d."], "values": {"filled_shells": {"Ta 5d": {"electrons_per_atom": 4.1, "centre_eV": -2.35, "lower_mark_eV": -4.9, "upper_mark_eV": -0.6}, "Mo 4d": {"electrons_per_atom": 5.4, "centre_eV": -2.41, "lower_mark_eV": -4.2, "upper_mark_eV": -0.8}, "Zn 3d": {"electrons_per_atom": 9.9, "centre_eV": -7.44, "lower_mark_eV": -7.6, "upper_mark_eV": -7.2}}, "states_at_the_fermi_level_per_eV_per_atom": 0.31, "mean_states_per_eV_per_atom_in_ranges_from_the_fermi_level": {"−1.5 to 0 eV": 0.73, "−0.3 to 0 eV": 0.38, "0 to 0.3 eV": 0.33, "0 to 1.5 eV": 0.62}, "shares_at_the_fermi_level_percent": {"Ta 5d": 56, "Mo 4d": 16, "Zn 3d": 1, "the rest": 27}, "states_at_the_fermi_level_per_eV_per_atom_of_its_element": {"Ta 5d": 0.35, "Mo 4d": 0.2, "Zn 3d": 0.009}}, "structure": {"cell": {"a": 3.273, "c": 6.092}, "sites": [["Ta", "2g", 0, 0, 0.2469], ["Mo", "1c", 0.5, 0.5, 0], ["Zn", "1d", 0.5, 0.5, 0.5]], "relaxed_in": "r²SCAN", "starting_structure": "a calculated one from the Alexandria database"}, "ground_state": {"method": "r²SCAN", "program": "our DFT code", "energy_above_hull_meV_per_atom": 74, "magnetic_order": "none"}, "notes_on_the_results": {"notes": ["Within 1.5 eV of the Fermi level the density of states, per eV and atom and averaged over about 0.1 eV, is highest (1.06) at +1.35 eV. Within 1.5 eV of the Fermi level it is lowest (0.28) at +0.05 eV."]}, "run_times": {"this_property": ["Our DFT code, r²SCAN single point with density of states (4 atoms, 726 k-points, 4,400-point k-mesh for the density of states): 32 s on 4 vCPUs (Intel Xeon)."]}}